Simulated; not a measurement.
{"formula": "RaTcH9", "space_group": "P6_3/mmc", "property": "refractive index and optical absorption", "method": {"name": "r²SCAN by independent particles, moved to HSE06's gap, without excitons, local fields, phonons or spin–orbit coupling", "program": "dft", "known_error": "In our tests on 54 crystals with direct gaps over 1.2 eV, it missed the refractive index measured below the gap by 3% on average, while Abbe numbers were about a quarter too high, and absorption near the edge was often only half the measured."}, "notes": ["The remaining notes are on the crystal's structure and ground state.", "Nearly all the compounds of Ra from which the hull is built are copies of like elements' compounds, so a missing competing phase is likelier than usual.", "The gap in r²SCAN is typically 20 to 30% too narrow, by our tests."], "caution": "Some of these results are doubtful; see the notes after them.", "structure": {"cell": {"a": 5.325, "c": 9.906}, "sites": [["Ra", "2a", 0, 0, 0], ["Tc", "2c", "1/3", "2/3", 0.25], ["H", "6h", 0.1555, 0.311, 0.25], ["H", "12k", 0.4632, 0.9264, 0.1308]], "relaxed_in": "r²SCAN", "starting_structure": "a guess, made by putting other elements into another crystal's structure, with its cell estimated from like compounds, by learned potentials and a fit to DFT's volumes"}, "values": {"refractive_index_at_long_wavelengths": 1.92, "electronic_permittivity": 3.68, "refractive_index_at_589_nm": 1.96, "refractive_index_at_589_nm_by_polarisation": {"across c": 1.94, "along c": 2.0}, "birefringence_at_long_wavelengths": 0.051, "birefringence_at_589_nm": 0.058, "abbe_number": 31, "onset_of_direct_absorption_at_1_per_μm_eV": 5.15, "onset_above_band_gap_eV": 0.35, "onset_of_direct_absorption_at_10_per_μm_eV": 5.61, "direct_absorption_at_589_nm_per_μm": 0, "efficiency_of_an_ideal_solar_cell_0.5_μm_thick_by_direct_absorption_percent": 0.0}, "ground_state": {"method": "r²SCAN", "program": "dft", "energy_above_hull_meV_per_atom": 0, "magnetic_order": "none"}, "notes_on_the_results": {"notes": ["Every transition is moved up by 0.66 eV, which makes the least direct gap 4.80 eV, as in HSE06. That is also its band gap.", "The transition across r²SCAN's least direct gap, at Γ, is forbidden or nearly so: its Kane energy 2|p|²/m is under 0.01 eV. The first transition at that point whose mean Kane energy is 1 eV or more lies 1.32 eV higher.", "Direct absorption that is under 1 per μm, but can still matter in a thick piece, begins at the least direct gap of 4.80 eV.", "Some polarisation reaches 1 per μm at 5.10 eV, and at 5.46 eV all of them do, a spread of 0.36 eV. By axis, it is first reached at 5.46 eV across c and 5.10 eV along c.", "Up to 12 eV, the mean ε₂, smoothed by 0.1 eV, has peaks of 5.6 at 6.7 eV and 5.8 at 9.1 eV.", "Spin–orbit coupling, which is left out, narrows the least direct gap by 0.08 eV, and may move the onsets by as much.", "The onsets share the error of HSE06's gap. In our tests on crystals other than halides to which it gave 4 to 6 eV, HSE06 missed 14 measured band gaps by 0.4 eV on average, nearly always too narrow, and 28 edges of absorption by as much, either way."]}, "run_times": {"this_property": ["HSE06 single point with band energies (22 atoms, 32 k-points, bands at 2 k-points): 17 s on 16 vCPUs (Intel Xeon).", "r²SCAN single point with independent-particle optics, 2 runs (22 atoms, 81 k-points): 8 s (1 k-point for the optics, 55 empty bands) and 4.9 min (77 empty bands, k·p interpolation between the k-points) on 4 vCPUs.", "Together these used 25 vCPU-minutes."]}}